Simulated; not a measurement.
{"formula": "Ba3Lu4O9", "space_group": "R32", "property": "point defect", "of": {"defect": "K on Ba's site", "site_is_one_of": [["Ba", "3a", 0, 0, 0], ["Ba", "6c", 0, 0, 0.4183]]}, "method": {"name": "r²SCAN supercell at one k-point, searched from several starting structures in PBEsol, corrected for its size, and set against HSE06's band edges", "program": "VASP 6.6.1, with our DFT code for the band edges and the permittivity, and pydefect 0.10.1 for the correction", "known_error": "Twenty-four acceptors' levels were 0.26 eV from measured ones on average, and mostly too deep; formation energies were 0.5 eV off for Schottky and Frenkel pairs, nearly all in halides, and a like calculation of neutral oxygen vacancies was 0.8 eV off."}, "notes": ["Charges from +1 to −1 were calculated, in a supercell of 64 atoms whose images lie 10.8 Å apart. There, at one mean-value k-point, away from Γ, VASP relaxed seven defect structures with PBEsol, and then, with r²SCAN, the best at each charge that the defect held. A relaxation stops, often at its first step in the second functional, once it is predicted to gain under 4 meV more in the first or 8 meV in the second, and that gain is counted. One that runs out of steps may have up to 50 meV left. The size correction (after Kumagai and Oba) uses a static permittivity of 21 to 58 by axis.", "Only the nearest neighbours are listed, so longer bonds may be left out.", "The remaining notes are on the crystal's structure and ground state.", "The gap in r²SCAN is typically 20 to 30% too narrow, by our tests."], "caution": "Some of these results are doubtful; see the notes after them.", "structure": {"cell": {"a": 5.999, "c": 24.889}, "sites": [["Ba", "3a", 0, 0, 0], ["Ba", "6c", 0, 0, 0.4183], ["Lu", "6c", 0, 0, 0.157], ["Lu", "6c", 0, 0, 0.2819], ["O", "9d", 0.5498, 0, 0], ["O", "18f", 0.0121, 0.4611, 0.4436]], "relaxed_in": "r²SCAN", "starting_structure": "a calculated one from the Open Quantum Materials Database"}, "values": {"stable_charges": null, "transition_levels": null, "formation_energy_with_fermi_level_at_valence_band_top_eV": null, "formation_energy_with_fermi_level_in_mid_gap_eV": null}, "ground_state": {"method": "r²SCAN", "program": "our DFT code", "energy_above_hull_meV_per_atom": 8, "magnetic_order": "none"}, "notes_on_the_results": {"notes": ["The band edges are HSE06's, by our DFT code, 4.7 eV apart. Aligned by the mean electrostatic potential, HSE06's valence-band top lies 0.97 eV below r²SCAN's, and its conduction-band bottom 0.16 eV above r²SCAN's, whose gap is 3.57 eV with the supercell's settings. Unless it is said below, a deep level stays put while those edges move, so its depth changes by that edge's shift.", "The defect's levels aren't settled, since at a charge of +1 the whole cell rearranged. Started from the same rearrangement, the perfect supercell falls by 0.52 eV in PBEsol, so at the search's rough settings the crystal itself isn't stable.", "The study goes on without counting those runs of the defect, so none of the numbers below is settled. That leaves no calculated state at a charge of +1, though one there may be stable. It may lie far lower, so any formation energy below may be far too high, and any charge beyond those that were calculated is a guess. r²SCAN also puts Lu's 4f levels so high that they would take a hole that belongs elsewhere. As the Fermi level rises through the gap, the defect's charge goes from 0 to −1. (0/−1) lies 0.53 eV above the valence-band top and 4.17 eV below the conduction-band bottom: its hole traps itself on a pair of O that were 2.79 Å apart. That comes from the closed shell's own orbital, counted from the band edge, which avoids the self-interaction that spreads such a carrier. This level moves with that edge, so HSE06's shift is no part of its depth.", "At a charge of −1, it has 12 O at 2.84 to 3.35 Å, where Ba had 12 O at 2.70 to 3.30 Å. At a charge of 0 the defect has the trapped hole. It is shared by two O, which close from 2.79 to 2.52 Å and hold 33% and 32% of its orbital.", "Formation energy, not settled: −0.12 eV with the Fermi level in mid-gap (1.70 eV at the valence-band top and −2.47 eV at the conduction-band bottom), under the conditions of growth that favour the defect most, with chemical potentials, counted from the elements at 0 K, of −1.79 eV for K and −4.48 eV for Ba, in equilibrium with O₂ gas at 1000 K and 1 bar, solid BaLu₂O₄ from the Materials Project and solid KLuO₂ from the Materials Project. Where the energy is below zero, the defect would form until it had moved the Fermi level.", "At a charge of 0 the defect can capture an electron from the conduction-band bottom, which frees 4.17 eV. Its luminescence isn't settled, since its levels aren't, so these numbers are only for information. The atoms then move, by 3.6 amu^½ Å in mass-weighted distance, and give 0.96 eV to phonons, so the emission peaks at 3.21 eV. Of that relaxation, 0.40 eV is the correction for the cell's size, mostly for the ions' polarisation beyond it. The motion and its forces are only those within the cell. By the forces that set off that motion, the phonons' mean energy is 46 meV, and so the Huang–Rhys factor is 21. That makes the band 0.50 eV wide at half its height in the cold, and 0.59 eV at 300 K. The two states' parabolas cross 2.7 eV up, which is the classical barrier to capture without light. Any error in HSE06's gap passes into these energies.", "At a charge of +1 at least one starting structure didn't settle, or rearranged the whole cell, and is left out. It didn't settle on every site, so a lower one may have been missed.", "These further numbers aren't settled. A state at a charge of +1 isn't counted, since the whole cell rearranged. If it is counted, then by r²SCAN's own states, at +1 and −1, without the trapped one, (+1/−1) lies 0.65 eV above the valence-band top. A rearranged cell's energy may include the 0.52 eV that the perfect supercell gains too.", "The remaining notes are on the crystal's structure and ground state.", "The crystal lies 8 meV per atom above another structure of this formula, one from the Materials Project in space group R3."]}, "run_times": {"this_property": ["Our DFT code, r²SCAN single point (16 atoms, 49 k-points): 8 s on 4 vCPUs (AMD EPYC).", "Our DFT code, HSE06 single point with band energies (16 atoms, 25 k-points, bands at 4 k-points): 2.3 min on 16 vCPUs (Intel Xeon).", "Our DFT code, r²SCAN single point with band energies (16 atoms, 108 k-points, bands at 4 k-points): 12 s on 4 vCPUs (AMD EPYC).", "Our DFT code, r²SCAN DFPT Γ-point phonons, permittivity and Born charges with their ground state (16 atoms, 49 k-points, further k-points of its own for the field's response): 56 s on 16 vCPUs (AMD EPYC).", "pydefect, finite-size charge corrections, 19 runs: 2 to 5 s each on 4 vCPUs (AMD EPYC), summing to 55 s.", "Its runs, timed or not, include those on the perfect crystal, and any on an element, but not those behind its hull of competing phases."]}}